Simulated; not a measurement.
{"formula": "SrCd3Cl8", "space_group": "R-3m", "property": "spin–orbit splittings at the band edges", "method": {"name": "r²SCAN with spin–orbit coupling", "program": "dft", "known_error": "In our tests on 11 semiconductors with no atom heavier than tellurium, r²SCAN's split-off energies were typically 5% under the measured ones (in Carrier and Wei, arXiv:cond-mat/0403409), while its gaps are usually too narrow, and its spin splittings have had only one test against measurement (Sakano et al., arXiv:1205.3005)."}, "notes": ["The bands, and so the gap, were made self-consistent with spin–orbit coupling, with no atom moved.", "The crystal has an inversion, which with time reversal keeps every level twofold, so no band's spins are split.", "The remaining notes are on the crystal's structure and ground state.", "The gap of a halide in r²SCAN+rVV10 is typically 25 to 35% too narrow, by our tests."], "values": {"r²SCAN_gap_without_the_coupling_eV": 4.05, "r²SCAN_gap_with_the_coupling_eV": 4.04, "valence_top_at": "Γ", "conduction_bottom_at": "Γ", "valence_spin_splitting_meV": 0, "valence_spin_splitting_coefficient_α_eV_Å": 0, "conduction_spin_splitting_meV": 0, "conduction_spin_splitting_coefficient_α_eV_Å": 0}, "structure": {"cell": {"a": 7.949, "c": 17.243}, "sites": [["Sr", "3a", 0, 0, 0], ["Cd", "9e", 0.5, 0, 0], ["Cl", "6c", 0, 0, 0.2504], ["Cl", "18h", 0.1542, 0.8458, 0.5838]], "relaxed_in": "r²SCAN+rVV10", "starting_structure": "a calculated one from the Alexandria database"}, "ground_state": {"method": "r²SCAN+rVV10", "program": "dft", "energy_above_hull_meV_per_atom": 48, "magnetic_order": "none"}, "notes_on_the_results": {"notes": ["Without the coupling, neither edge is a threefold level that lies clear of the other bands, so no split-off energy is given."]}, "run_times": {"this_property": ["r²SCAN single point, 2 runs (12 atoms): 9 s (3×3×3 k-mesh) and 19 s (5×5×5 k-mesh) on 4 vCPUs (Intel Xeon).", "r²SCAN single point with band energies, 2 runs (12 atoms, 3×3×3 k-mesh): 10 s (bands at 3 k-points) and 21 s (bands at 49 k-points) on 4 vCPUs (Intel Xeon).", "r²SCAN+SOC single point with band energies (12 atoms, 3×3×3 k-mesh, with a search for the band edges over many further k-points): 14 s on 16 vCPUs (Intel Xeon).", "Together these used 7.7 vCPU-minutes."]}}